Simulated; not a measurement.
{"formula": "AgCu3O4", "space_group": "P4_2/m", "property": "band gap and magnetic moments under pressure", "method": {"name": "r²SCAN, from cells of slightly less and more volume with the shape and atoms relaxed, at 0 K", "program": "dft", "known_error": "In our tests of r²SCAN on nine mostly stiff crystals without moments, the gap's dE/d ln V was on average 1.0 eV from the measured one and its dE/dP 7 meV per GPa, though a soft crystal's error per GPa can be many times that, and those tests say nothing of a magnet's slopes."}, "notes": ["The remaining notes are on the crystal's structure and ground state.", "r²SCAN binds monovalent Cu in oxides too weakly against divalent Cu and the metal, by about 0.1 eV for each Cu atom in our test against measurement. So it makes Cu₂O unstable against CuO and Cu, though the real one is stable.", "r²SCAN can choose the wrong magnetic order, or give one to a crystal that really has none."], "caution": "The crystal's structure or ground state is in some doubt; see the notes after the results.", "structure": {"cell": {"a": 5.78, "c": 5.369}, "sites": [["Ag", "2e", 0, 0, 0.25], ["Cu", "2c", 0, 0.5, 0], ["Cu", "4j", 0.4323, 0.2687, 0], ["O", "8k", 0.1904, 0.3613, 0.2334]], "relaxed_in": "r²SCAN", "starting_structure": "a calculated one, made by putting other elements into a structure from the Materials Project or the Crystallography Open Database and relaxing it with the learned potential PET-OMat"}, "values": {"gap_slope_with_pressure_meV_per_GPa": -16.3, "gap_slope_with_log_volume_eV": 2.22, "least_direct_gap_slope_with_log_volume_eV": 2.67, "log_moment_slope_with_log_volume": 0.5, "hydrostatic_bulk_modulus_GPa": 136}, "ground_state": {"method": "r²SCAN", "program": "dft", "energy_above_hull_meV_per_atom": 35, "band_gap_eV": 0.12, "magnetic_order": "antiferromagnetic"}, "notes_on_the_results": {"notes": ["With 1% less and more volume (steps of 0.01 in ln V), and the shape and atoms relaxed, in the same magnetic order, the pressure changes by +1.39 and −1.33 GPa, which is a bulk modulus of 136 GPa. Each 1% of volume changes a by 0.40% and c by 0.20%.", "The r²SCAN gap changes by −23 meV when squeezed and by +22 meV when stretched, so dE/d ln V is 2.22 eV and dE/dP is −16.3 meV per GPa.", "The least direct gap changes by −27 meV when squeezed and by +27 meV when stretched, so its dE/d ln V is 2.67 eV and its dE/dP is −19.6 meV per GPa.", "The integral of the spin density's size, which is 0.19 μB per atom, changes by −0.52% when squeezed and by +0.48% when stretched, so d ln m/d ln V is 0.50.", "The remaining notes are on the crystal's structure and ground state.", "Against the structure on which the magnetic orders were first compared, the lowest one's relaxation shifts atoms by up to 0.09 Å.", "Without a U, the gap in r²SCAN of a compound with moments on an open d shell can be several times too narrow."]}, "run_times": {"this_property": ["r²SCAN relaxation in a fixed cell, 9 runs (32 atoms, 120 k-points, spin-polarised): from 35 s (2 steps) to 2.1 min (4 steps) on 16 vCPUs (AMD EPYC), summing to 10 min.", "r²SCAN single point with band energies, 3 runs (32 atoms, 120 k-points, spin-polarised): from 46 s to 79 s (both of those: bands at 129 k-points) on 16 vCPUs (AMD EPYC), summing to 3.4 min.", "Together these used 3.7 vCPU-hours."]}}